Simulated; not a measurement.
{"formula": "NaCaIrH6", "space_group": "F-43m", "property": "band gap under pressure", "method": {"name": "r²SCAN, from cells of slightly less and more volume with the shape and atoms relaxed, at 0 K", "program": "dft", "known_error": "In our tests of r²SCAN on nine mostly stiff crystals without moments, the gap's dE/d ln V was on average 1.0 eV from the measured one and its dE/dP 7 meV per GPa, though a soft crystal's error per GPa can be many times that."}, "notes": ["The slopes leave out spin–orbit coupling, which can change them.", "The remaining notes are on the crystal's structure and ground state.", "The gap in r²SCAN is typically 20 to 30% too narrow, by our tests.", "With spin–orbit coupling a gap in r²SCAN is usually too narrow, so it needn't be nearer the real one than the gap without."], "caution": "Some of these results are doubtful; see the notes after them.", "structure": {"cell": {"a": 7.175}, "sites": [["Na", "4a", 0, 0, 0], ["Ca", "4b", 0.5, 0.5, 0.5], ["Ir", "4c", 0.25, 0.25, 0.25], ["H", "24g", 0.0177, 0.25, 0.25]], "relaxed_in": "r²SCAN", "starting_structure": "a calculated one from the Materials Project"}, "values": {"gap_slope_with_pressure_meV_per_GPa": 17.7, "gap_slope_with_log_volume_eV": -0.83, "least_direct_gap_slope_with_log_volume_eV": -0.88, "hydrostatic_bulk_modulus_GPa": 47.1}, "ground_state": {"method": "r²SCAN", "program": "dft", "energy_above_hull_meV_per_atom": 0, "band_gap_eV": 3.83, "band_gap_with_spin_orbit_eV": 3.51, "magnetic_order": "none"}, "notes_on_the_results": {"notes": ["With 2% less and more volume (steps of 0.02 in ln V), and the shape and atoms relaxed, the pressure changes by +0.98 and −0.90 GPa, which is a bulk modulus of 47.1 GPa.", "The r²SCAN gap changes by +16 meV when squeezed and by −17 meV when stretched, so dE/d ln V is −0.83 eV and dE/dP is 17.7 meV per GPa.", "The least direct gap changes by +17 meV when squeezed and by −18 meV when stretched, so its dE/d ln V is −0.88 eV and its dE/dP is 18.7 meV per GPa.", "A slope of under 1 eV in the volume is within the method's error, so even its sign is unsure."]}, "run_times": {"this_property": ["r²SCAN relaxation in a fixed cell, 3 runs (9 atoms, 432 k-points): from 4 s (1 step) to 11 s (3 steps) on 4 vCPUs (AMD EPYC), summing to 26 s.", "r²SCAN single point with band energies, 3 runs (9 atoms, 5×5×5 k-mesh, bands at 21 k-points): 5 to 9 s each on 4 vCPUs (AMD EPYC), summing to 20 s.", "Together these used 3.1 vCPU-minutes."]}}